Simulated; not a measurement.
{"formula": "Ag2CuAuO4", "space_group": "Immm", "property": "band gap", "method": {"name": "HSE06, without phonons or spin–orbit coupling, but for the values that name the coupling", "program": "dft", "known_error": "In our one test on a compound with trivalent Cu, Ag or Au, the mixed-valent AgO, HSE06's gap was a few tenths of an eV narrower than the measured one, though it often overstates other metals' gaps between d levels."}, "notes": ["HSE06's band edges were sought on its k-mesh, at points where the ground state's bands lie at or near their edges, and where its own levels pointed to a narrower gap. So a place that symmetry doesn't fix is usually taken from those bands, and is only rough.", "The change that spin–orbit coupling makes to the gap is from HSE06 made self-consistent with it.", "Coordinates of k are in the reciprocal axes of the conventional cell.", "The remaining notes are on the crystal's structure and ground state.", "r²SCAN binds monovalent Cu in oxides too weakly against divalent Cu and the metal, by about 0.1 eV for each Cu atom in our test against measurement. So it makes Cu₂O unstable against CuO and Cu, though the real one is stable.", "r²SCAN+rVV10 puts Cu's and Ag's filled d levels too high, so such a compound's gap is typically 0.8 to 1.5 eV too narrow, and can close."], "values": {"band_gap_eV": 1.18, "gap_type": "indirect", "valence_top_at": "near k = (0, 0, 0.65)", "conduction_bottom_at": "zone-boundary point k = (0.5, 0, 0.5)", "least_direct_gap_eV": 1.55, "least_direct_gap_at": "zone-boundary point k = (0.5, 0, 0.5)", "band_gap_with_spin_orbit_eV": 1.14, "least_direct_gap_with_spin_orbit_eV": 1.45}, "structure": {"cell": {"a": 5.824, "b": 5.822, "c": 6.581}, "sites": [["Ag", "4e", 0.2463, 0, 0], ["Cu", "2c", 0.5, 0.5, 0], ["Au", "2d", 0.5, 0, 0.5], ["O", "8m", 0.2313, 0, 0.3132]], "relaxed_in": "r²SCAN+rVV10", "starting_structure": "a calculated one from the Alexandria database"}, "ground_state": {"method": "r²SCAN+rVV10", "program": "dft", "energy_above_hull_meV_per_atom": 118, "band_gap_eV": 0.0, "band_gap_with_spin_orbit_eV": 0.0, "magnetic_order": "none"}, "notes_on_the_results": {"notes": ["If this gap lies between the filled and the empty d levels of Ag, Au and Cu, HSE06 may overstate it, since in pyrite it sets such levels over 1 eV farther apart than GW does (Zhang and Jiang, 2021, Front. Chem. 9, 747972).", "The structure was relaxed as a metal's, since r²SCAN+rVV10 leaves it no gap.", "In hindsight, the test on AgO probably shows no error of HSE06's."]}, "run_times": {"this_property": ["HSE06 single point with band energies (8 atoms, 5×5×5 k-mesh, bands at 7 k-points): 21 s on 16 vCPUs (Intel Xeon).", "HSE06+SOC single point with band energies (8 atoms, 5×5×5 k-mesh, bands at 2 k-points): 70 s on 16 vCPUs (AMD EPYC).", "Together these used 24 vCPU-minutes."]}}